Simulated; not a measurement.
{"formula": "K2CuIn3Se6", "space_group": "C2/c", "property": "the gap in a hybrid whose exact exchange follows the crystal's screening at every distance", "method": {"name": "a range-separated dielectric-dependent hybrid, starting from the crystal as relaxed in r²SCAN+rVV10", "program": "dft", "run_in": "DD-RSH-CAM with spin–orbit coupling", "in_general": "DD-RSH-CAM (Chen et al., 2018, Phys. Rev. Materials 2, 073803) has full exact exchange at short range, and at long range a share 1/ε∞, by r²SCAN. Elements beyond Ni bring spin–orbit coupling, except beside some lanthanides. Zero-point motion is omitted. On 37 semiconductors without O or Cu, at measured cells, its mean error was 0.16 eV, and plain HSE06's 0.22. Many oxides' gaps are 0.5 to 1 eV too wide. The DFT code gives the permittivity, the screening and the levels. Our own scripts fit the range, and find the band edges, taking levels between the k-mesh's points from a like hybrid of shorter range.", "caveats": ["In our tests DD-RSH-CAM gives Cu₂O its measured gap, but makes those of CuCl, CuBr and CuI 0.5 to 0.8 eV too wide."]}, "notes": ["In our tests DD-RSH-CAM gives Cu₂O its measured gap, but makes those of CuCl, CuBr and CuI 0.5 to 0.8 eV too wide."], "structure": {"cell": {"a": 11.464, "b": 11.473, "c": 21.231, "beta": 97.87}, "sites": [["K", "8f", 0.0696, 0.1747, 0.0838], ["K", "8f", 0.1538, 0.451, 0.4162], ["Cu", "8f", 0.25, 0.1869, 0.75], ["In", "4e", 0, 0.0613, 0.25], ["In", "4e", 0, 0.5647, 0.25], ["In", "8f", 0.0346, 0.1869, 0.8859], ["In", "8f", 0.2154, 0.437, 0.6138], ["Se", "8f", 0.061, 0.3217, 0.5381], ["Se", "8f", 0.1037, 0.4218, 0.1794], ["Se", "8f", 0.1247, 0.0595, 0.68], ["Se", "8f", 0.1395, 0.2042, 0.3206], ["Se", "8f", 0.1602, 0.3145, 0.82], ["Se", "8f", 0.1686, 0.0521, 0.962]], "relaxed_in": "r²SCAN+rVV10", "starting_structure": "a measured one from the Crystallography Open Database"}, "values": {"band_gap_by_DD-RSH-CAM_in_eV": 2.51, "excess_of_the_least_direct_gap_over_the_band_gap_by_DD-RSH-CAM_in_eV": 0, "electronic_permittivity_by_r²SCAN": 5.77, "inverse_range_of_the_screening_in_Å⁻¹": 1.15}, "notes_on_the_results": {"notes": ["The DFT code calculated the crystal as relaxed in r²SCAN+rVV10, with no atom moved, and made its orbitals self-consistent in the dielectric-dependent hybrid DD-RSH-CAM. Here its share of exact exchange falls from 100% at short range to 17.3% at long range, and the rest is PBE's. The share is half way down when two electrons are 0.41 Å apart.", "The share at long range is the inverse of the electronic permittivity, which by perturbation theory in r²SCAN is 5.77, the mean of the principal values 5.01, 6.14 and 6.15.", "The inverse range, μ = 1.15 Å⁻¹, is fitted to the screening, as calculated at 3158 wavevectors in the random-phase approximation on r²SCAN's bands.", "Band gap in DD-RSH-CAM, with spin–orbit coupling: 2.51 eV, direct, at Γ. Without the coupling the band gap is 2.62 eV."]}, "run_times": {"this_calculation": ["r²SCAN DFPT permittivity and Born charges with their ground state (48 atoms, 18 k-points, further k-points of its own for the field's response): 10 min on 16 vCPUs (AMD EPYC).", "RPA@r²SCAN dielectric matrix at one q-point with its ground state (48 atoms, 1 k-point, 5,769 empty bands, 100 eV screening cutoff): 7.8 min on 16 vCPUs (AMD EPYC).", "DD-RSH-CAM single point (48 atoms, 4 k-points): 8.9 min on 32 vCPUs (AMD EPYC).", "r²SCAN+SOC single point with band energies (48 atoms, 9 k-points, with a search for the band edges over many further k-points): 68 s on 16 vCPUs (AMD EPYC).", "DD-RSH-CAM+SOC single point (48 atoms, 4 k-points): 66 min on 32 vCPUs (AMD EPYC).", "Together these used 45 vCPU-hours."]}}